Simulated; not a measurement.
{"formula": "C10H18N4O2", "space_group": "P2_12_12", "property": "Bader charges", "method": {"name": "r²SCAN+rVV10, with Bader's analysis of the density", "program": "our DFT code", "known_error": "In our tests on over 100 crystals, our DFT code's and VASP's mean charges of an element differed by 0.01 e in the median, and by about 0.3 e at most, in perchlorates, where our DFT code's match a calculation with all the electrons."}, "notes": ["Sites are numbered by element in the order of the structure's list, and are given only where an element's atoms differ by 0.05 e or more.", "A Bader charge is not an oxidation state: in a salt it's usually smaller, and in an alloy it also counts how the atoms share the space.", "Our own script averages the atoms' charges, and gives any maximum of the density on a bond between two like atoms of a non-metal or metalloid to those atoms.", "The remaining notes are on the crystal's structure and ground state.", "In a crystal of molecules, the gap in r²SCAN+rVV10 was typically 35 to 45% narrower than by G₀W₀ in our tests."], "caution": "The crystal's structure or ground state is in some doubt; see the notes after the results.", "structure": {"cell": {"a": 7.049, "b": 9.553, "c": 7.738}, "sites": [["C", "4c", 0.1187, 0.2057, 0.0983], ["C", "4c", 0.12, 0.675, 0.7079], ["C", "4c", 0.189, 0.9255, 0.6291], ["C", "4c", 0.2261, 0.6017, 0.8553], ["C", "4c", 0.2323, 0.2774, 0.372], ["H", "4c", 0.0334, 0.8648, 0.4098], ["H", "4c", -0.0008, 0.1573, 0.0314], ["H", "4c", -0.0159, 0.35, 0.2591], ["H", "4c", -0.0019, 0.7337, 0.7564], ["H", "4c", 0.0682, 0.602, 0.6104], ["H", "4c", 0.1759, 0.2896, 0.0162], ["H", "4c", 0.1361, 0.5768, 0.9654], ["H", "4c", 0.2103, 0.004, 0.1904], ["H", "4c", 0.2047, 0.248, 0.5068], ["O", "4c", 0.2332, 0.015, 0.7358], ["N", "4c", 0.0598, 0.9431, 0.5021], ["N", "4c", 0.0602, 0.2596, 0.2685]], "relaxed_in": "r²SCAN+rVV10", "starting_structure": "a measured one from the Crystallography Open Database"}, "values": {"mean_charges_e": {"C": 0.44, "H": 0.12, "O": -1.25, "N": -1.02}, "charges_of_unlike_sites_e": {"C1": 0.34, "C2": 0.0, "C3": 1.52, "C4": 0.02, "C5": 0.33, "H1": 0.51, "H2": 0.03, "H3": 0.43, "H4": 0.03, "H5": 0.01, "H6": 0.0, "H7": 0.04, "H8": 0.0, "H9": 0.04, "N1": -0.93, "N2": -1.11}, "mean_basin_volumes_Å3": {"C": 7.3, "H": 5.7, "O": 18.6, "N": 12.0}}, "ground_state": {"method": "r²SCAN+rVV10", "program": "our DFT code", "energy_above_hull_meV_per_atom": 162, "magnetic_order": "none"}, "notes_on_the_results": {"notes": ["The remaining notes are on the crystal's structure and ground state.", "Its volume ends 10% smaller and its cell's a ends 8% shorter than in the measured structure from which it began. The calculation leaves out thermal and zero-point expansion."]}, "run_times": {"this_property": ["Our DFT code, r²SCAN+rVV10 single point with Bader charges (68 atoms, 72 k-points): 16 s on 16 vCPUs (AMD EPYC)."]}}